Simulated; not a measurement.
{"formula": "CsZr2(PO4)3", "space_group": "R-3c", "property": "lattice thermal conductivity", "of": {"temperature_K": 300}, "method": {"name": "the phonons' Boltzmann equation with three-phonon, four-phonon and isotope scattering, and wave-like tunnelling between branches, on forces from r²SCAN", "program": "The DFT code, phono3py 4.13 and FourPhonon 1.3, with our own scripts for the force constants", "known_error": "In our test of r²SCAN near 300 K on 44 crystals that are bonded in three dimensions, it lay typically 13% above single crystals' measured values and 50% above polycrystals', and one in ten was off by a factor of 2."}, "notes": ["The conductivity is a mean over directions, for the perfect lattice as it is at 0 K, whether or not that survives to this temperature.", "The force constants were fitted to the forces in 40 randomly displaced supercells, with Born charges found by perturbation theory with r²SCAN.", "The strongest bonds set the cubic forces' share, which says little of a loosely held atom.", "The carriers' medians are weighted by the heat that each mode carries, and that of the free path needn't be the product of the other two. These medians follow whichever modes still carry the heat, so more scattering can raise them.", "Branches are counted from the lowest at each wavevector.", "The phonons' mesh has 225 wavevectors, and a listed mode's share of the heat is that of all its equivalent wavevectors together. The modes nearest Γ also stand for the longer waves that the mesh misses, so their shares, and those of the lowest frequencies, depend on the mesh. The four-phonon rates are sampled at random, so the lifetime and share of a mode that is scattered mostly that way can be far off.", "Tunnelling between branches is in the conductivity, and is left out of the shares of the heat and of the medians.", "Wavevectors q are in the reciprocal axes of the conventional cell.", "The remaining notes are on the crystal's structure and ground state.", "The gap in r²SCAN is typically 20 to 30% too narrow, by our tests."], "structure": {"cell": {"a": 8.619, "c": 25.093}, "sites": [["Cs", "6b", 0, 0, 0], ["Zr", "12c", 0, 0, 0.1531], ["P", "18e", 0.2823, 0, 0.25], ["O", "36f", 0.0262, 0.2051, 0.8965], ["O", "36f", 0.0674, 0.2177, 0.2032]], "relaxed_in": "r²SCAN", "starting_structure": "a measured one from the Crystallography Open Database"}, "values": {"conductivity_W_per_m_K": 2.0, "conductivity_by_axis_W_per_m_K": {"a": 1.9, "b": 1.9, "c": 2.2}, "isotopically_pure_conductivity_W_per_m_K": 2.0, "conductivity_in_100_nm_grains_W_per_m_K": 1.8, "conductivity_by_axis_within_one_100_nm_grain_W_per_m_K": {"a": 1.7, "b": 1.7, "c": 1.9}, "frequency_below_which_heat_is_carried_in_100_nm_grains_cm-1": {"50%": 96, "90%": 250}, "percent_of_heat_by_the_lowest_three_branches_in_100_nm_grains": 25, "lattice_thermal_diffusivity_mm2_per_s": 1.1, "isochoric_heat_capacity_MJ_per_m3_K": 1.86, "heat_carriers": {"median_free_path_nm": 5.0, "median_speed_km_per_s": 2.6, "median_lifetime_ps": 2.1, "percent_of_heat_capacity_that_carries_half_the_heat": 1.8}, "frequency_below_which_heat_is_carried_cm-1": {"50%": 78, "90%": 236}, "percent_of_heat_by_frequency_cm-1": {"0 to 50": 35, "50 to 100": 24, "100 to 150": 12, "150 to 200": 13, "200 to 250": 7, "250 to 300": 1, "300 to 350": 2, "350 to 400": 3, "over 400": 2}, "percent_of_heat_by_branch": {"1": 13, "2": 18, "3": 3, "4": 0, "5": 4, "6": 8, "7 to 108": 53}, "modes_that_carry_the_most_heat": [{"branch": 2, "at": "q = (1/5, 0, 1/3)", "equivalent_wavevectors": 6, "frequency_cm-1": 35, "speed_km_per_s": 3.5, "lifetime_ps": 16, "percent_of_heat": 4.9}, {"branch": 2, "at": "q = (1/5, 0, 0)", "equivalent_wavevectors": 6, "frequency_cm-1": 40, "speed_km_per_s": 4.1, "lifetime_ps": 9.0, "percent_of_heat": 4.6}, {"branch": 2, "at": "q = (0, 1/5, 1/3)", "equivalent_wavevectors": 6, "frequency_cm-1": 32, "speed_km_per_s": 3.4, "lifetime_ps": 16, "percent_of_heat": 4.6}, {"branch": 1, "at": "q = (0, 1/5, 1/3)", "equivalent_wavevectors": 6, "frequency_cm-1": 30, "speed_km_per_s": 2.6, "lifetime_ps": 20, "percent_of_heat": 3.5}, {"branch": 1, "at": "q = (1/5, 0, 0)", "equivalent_wavevectors": 6, "frequency_cm-1": 27, "speed_km_per_s": 2.7, "lifetime_ps": 14, "percent_of_heat": 3.0}, {"branch": 1, "at": "q = (0, 0, 1/3)", "equivalent_wavevectors": 2, "frequency_cm-1": 20, "speed_km_per_s": 4.3, "lifetime_ps": 35, "percent_of_heat": 2.8}, {"branch": 2, "at": "q = (0, 0, 1/3)", "equivalent_wavevectors": 2, "frequency_cm-1": 20, "speed_km_per_s": 4.3, "lifetime_ps": 35, "percent_of_heat": 2.8}, {"branch": 3, "at": "q = (0, 0, 1/3)", "equivalent_wavevectors": 2, "frequency_cm-1": 34, "speed_km_per_s": 7.6, "lifetime_ps": 10, "percent_of_heat": 2.5}], "heat_capacity_weighted_anharmonic_linewidth_percent_of_frequency": 2.6, "cubic_forces_at_classical_thermal_displacements_percent_of_harmonic": 13, "four_phonon_percent_of_heat_carrying_phonons_scattering": 23, "tunnelling_percent_of_conductivity": 27}, "ground_state": {"method": "r²SCAN", "program": "dft", "energy_above_hull_meV_per_atom": 0, "magnetic_order": "none"}, "notes_on_the_results": {"notes": ["The conductivity would be 28% higher without four-phonon scattering, and unchanged in the relaxation-time approximation.", "Our own correction for the longest sound waves, which phono3py's mesh samples poorly, gives 7% of the conductivity.", "The grains' walls are taken to scatter every phonon. The conductivity in grains includes 0.54 W/(m K) of tunnelling, which was calculated again with the walls' scattering added to the modes' widths. The values by axis within one grain include tunnelling.", "Tunnelling isn't calculated again for the mean values without four-phonon scattering and with one isotope of each element, but is held at 0.54 W/(m K).", "By the fitted force constants, the lowest optical mode at Γ is 46 cm⁻¹, moving the atoms mostly perpendicular to c, with 97% of its kinetic energy on Cs; and the lowest mode of the waves that double the cell, at q = (0, 1/2, 1), is 38 cm⁻¹, moving the atoms mostly perpendicular to c, with 83% of its kinetic energy on Cs. Under 40 cm⁻¹ the fit can be off by tens of cm⁻¹, and can hide a weak instability. A mode can be low because its atoms are heavy, so these shares needn't show which atom is held most loosely.", "A separate calculation of its harmonic spectrum, by frozen waves, found no imaginary mode at its own wavevectors."]}, "run_times": {"this_property": ["Drawing of randomly displaced supercells: 2 s on 4 vCPUs (AMD EPYC).", "r²SCAN single point, 44 runs: from 9 s (108 atoms, 2 k-points) to 37 s (180 atoms, 4 k-points) on 16 vCPUs, summing to 14 min.", "r²SCAN DFPT permittivity and Born charges with their ground state (36 atoms, 25 k-points, further k-points of its own for the field's response): 22 s on 16 vCPUs (AMD EPYC).", "phono3py and FourPhonon, phonon Boltzmann transport with three-phonon scattering and randomly sampled four-phonon processes, after a fit of force constants to given forces (36 atoms, 225 three-phonon q-points): 10 min on 16 vCPUs (Intel Xeon).", "Together these used 6.6 vCPU-hours."]}}